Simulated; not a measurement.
{"formula": "CsKLi2Te2", "space_group": "P4mm", "property": "relaxed structure and formation energy", "method": {"name": "r²SCAN+rVV10", "program": "dft"}, "notes": ["A learned potential took the relaxation's first steps, and DFT finished it. No distortion of lower symmetry was looked for, except any that an order of spins or orbitals brings, so the crystal may be unstable against one.", "The values with spin–orbit coupling rest on a further run, with no atom moved. All the others leave it out.", "The hull is built from a list of measured and predicted phases of these elements, in the same method. Most of those were relaxed by a learned potential and then loosely by DFT, which in a few left the potential's cell as it was.", "A label such as Te1 counts that element's sites, in the structure's order.", "The formation energy is relative to bcc Cs, bcc K, bcc Li and trigonal Te.", "Our list of phases has no other structure of this formula, so none was compared.", "The gap in r²SCAN+rVV10 is typically 20 to 30% too narrow, by our tests.", "With spin–orbit coupling a gap in r²SCAN+rVV10 is usually too narrow, so it needn't be nearer the real one than the gap without."], "structure": {"cell": {"a": 4.912, "c": 8.124}, "sites": [["Cs", "1a", 0, 0, 0], ["K", "1b", 0.5, 0.5, 0.338], ["Li", "2c", 0.5, 0, 0.6498], ["Te", "1a", 0, 0, 0.4625], ["Te", "1b", 0.5, 0.5, 0.8275]], "relaxed_in": "r²SCAN+rVV10", "before_relaxation": {"source": "a calculated one from the Open Quantum Materials Database", "space_group": "P4mm", "cell": {"a": 4.927, "c": 8.129}, "sites": [["Cs", "1a", 0, 0, 0], ["K", "1b", 0.5, 0.5, 0.3317], ["Li", "2c", 0.5, 0, 0.6511], ["Te", "1a", 0, 0, 0.4645], ["Te", "1b", 0.5, 0.5, 0.8316]]}}, "values": {"formation_energy_eV_per_atom": -1.247, "energy_above_hull_meV_per_atom": 18, "cohesive_energy_eV_per_atom": 2.91, "band_gap_eV": 2.68, "gap_is_direct": false, "least_direct_gap_eV": 2.75, "density_g_per_cm3": 3.74, "volume_Å3_per_atom": 32.67, "magnetic_order": "none", "formation_energy_with_spin_orbit_eV_per_atom": -1.242, "band_gap_with_spin_orbit_eV": 2.43, "least_direct_gap_with_spin_orbit_eV": 2.51, "dimensions_of_bonding": 3, "is_polar": true, "nearest_neighbours_Å": {"Li–Te": 2.85, "K–Li": 3.53, "Cs–Te": 3.75}, "neighbours": {"Cs": "5 Te (4 at 3.75 and 1 at 3.76 Å), 4 Li at 3.76 Å and 4 K at 4.43 Å [1 more Te at 4.37 Å]", "K": "4 Li at 3.53 Å, 6 Te (4 at 3.62, 1 at 3.98 and 1 at 4.15 Å) and 4 Cs at 4.43 Å [KTe₆ octahedron, uneven bonds, angles 74 to 106°]", "Li": "4 Te (2 at 2.85 and 2 at 2.89 Å), 4 Li at 3.47 Å and 2 K at 3.53 Å [LiTe₄ tetrahedron, angles 105 to 119°]", "Te1": "4 Li at 2.89 Å, 4 K at 3.62 Å and 1 Cs at 3.76 Å", "Te2": "4 Li at 2.85 Å, 4 Cs at 3.75 Å and 2 K at 3.98 and 4.15 Å"}, "lowest_mixture_of_other_formulas": [{"formula": "CsLiTe", "space_group": "P4/nmm", "share_of_atoms": 0.5, "formation_energy_eV_per_atom": -1.271, "structure_is_by_analogy": true}, {"formula": "KLiTe", "space_group": "P4/nmm", "share_of_atoms": 0.5, "formation_energy_eV_per_atom": -1.26, "structure_is_from": "the Materials Project"}], "energy_above_that_mixture_meV_per_atom": 18}, "notes_on_the_results": {"notes": ["Through its 4 Te, Li shares edges with 4 Li, and corners with 4 Li (Li–Te–Li 116 to 119°). That count leaves out Cs and K.", "No moments survive from a start with parallel spins.", "The band gap is indirect, from Z to Γ. The least direct gap lies at Γ."], "on_the_method": {"known_error": "On compounds with a large volume per atom in our tests, it missed measured formation enthalpies by 0.06 eV per atom and volumes by 1.7% on average. Its competing phases and elements may have used any of our builds. Put on one zero, their energies agreed within 0.13 meV per atom in nine of ten, but about one magnetic run in fifty ended in another state."}}, "run_times": {"relaxation_and_ground_state": ["The learned potential PET-MAD, first guess at the structure, which DFT may not use (6 atoms): 12 s on 4 vCPUs (Intel Xeon).", "r²SCAN+rVV10 single point, 3 runs (6 atoms): from 7 s (36 k-points) to 12 s (192 k-points) on 4 vCPUs (Intel Xeon), summing to 31 s.", "r²SCAN+rVV10 relaxation (6 atoms, 75 k-points, 5 steps): 9 s on 4 vCPUs (Intel Xeon).", "r²SCAN+rVV10 single point with band energies, 2 runs (6 atoms, 75 k-points): 6 s (bands at 12 k-points) and 18 s (bands at 59 k-points) on 4 vCPUs (Intel Xeon).", "r²SCAN+rVV10+SOC single point with band energies (6 atoms, 36 k-points, bands at 11 k-points): 9 s on 4 vCPUs (Intel Xeon).", "r²SCAN+rVV10+SOC single point with band energies (6 atoms, 36 k-points, with a search for the band edges over many further k-points): 13 s on 16 vCPUs (Intel Xeon).", "Together these used 9.1 vCPU-minutes."]}}